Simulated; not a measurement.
{"formula": "BiCoF6", "space_group": "P-1", "property": "relaxed structure and formation energy", "method": {"name": "r²SCAN+U (U = 2.3 eV on Co)", "program": "dft", "known_error": "On oxides and halides with a U in our tests, it missed measured formation enthalpies by 0.03 eV per atom and volumes by 1% on average. Its competing phases and elements may have used any of our builds. Put on one zero, their energies agreed within 0.13 meV per atom in nine of ten, but about one magnetic run in fifty ended in another state."}, "notes": ["The values with spin–orbit coupling rest on a further run, with no atom moved and the spins started along c. All the others leave it out. In our tests on four compounds of Pb, formation energies lay 0.12 eV per atom below measured enthalpies on average without the coupling, and 0.03 below with it.", "The hull is built from a list of measured and predicted phases of these elements, in the same method. Most of those were relaxed by a learned potential and then loosely by DFT, which in a few left the potential's cell as it was.", "The energies of the metals with a U, and of O₂, F₂ and Cl₂, each have a shift that is fitted to measured formation enthalpies.", "In our tests on fluorides of Cr and Co, the method favoured the metal's higher valence by about 0.2 eV per metal atom, which bears on the energy above the hull.", "A label such as Co1 counts that element's sites, in the structure's order.", "The formation energy is relative to rhombohedral Bi, Co's fitted energy and F₂'s fitted energy.", "Our list of phases has no other structure of this formula, so none was compared.", "In our tests on five chlorides and bromides, the gap in r²SCAN with a U was up to 1.5 eV too narrow. We have tested no fluoride, whose gap may be several eV too narrow.", "r²SCAN+U can choose the wrong magnetic order, or give one to a crystal that really has none.", "With a U, an order of the d orbitals can distort a crystal far more than it really does."], "caution": "Some of these results are doubtful; see the notes after them.", "structure": {"cell": {"a": 5.207, "b": 5.251, "c": 10.303, "alpha": 75.63, "beta": 89.78, "gamma": 60.8}, "sites": [["Bi", "2i", 0.2341, 0.5176, 0.7502], ["Co", "1a", 0, 0, 0], ["Co", "1f", 0.5, 0, 0.5], ["F", "2i", 0.0552, 0.2254, 0.1105], ["F", "2i", 0.1783, 0.3665, 0.3695], ["F", "2i", 0.2227, 0.1088, 0.8636], ["F", "2i", 0.2251, 0.9413, 0.5966], ["F", "2i", 0.3451, 0.6571, 0.0944], ["F", "2i", 0.4946, 0.7607, 0.3845]], "relaxed_in": "r²SCAN+U (U = 2.3 eV on Co)", "before_relaxation": {"source": "a calculated one, made by putting other elements into a structure from the Materials Project or the Crystallography Open Database and relaxing it with the learned potential PET-OMat", "space_group": "R-3", "cell": {"a": 5.372, "c": 14.377}, "sites": [["Bi", "3a", 0, 0, 0], ["Co", "3b", 0, 0, 0.5], ["F", "18f", 0.0178, 0.2928, 0.5755]]}}, "values": {"formation_energy_eV_per_atom": -2.333, "energy_above_hull_meV_per_atom": 46, "band_gap_eV": 1.87, "gap_is_direct": false, "least_direct_gap_eV": 1.92, "density_g_per_cm3": 5.38, "volume_Å3_per_atom": 14.74, "magnetic_order": "ferrimagnetic", "kind_of_order_is_decided_in_this_method": null, "net_moment_μB_per_formula_unit": 0.0, "formation_energy_with_spin_orbit_eV_per_atom": -2.257, "band_gap_with_spin_orbit_eV": 1.83, "dimensions_of_bonding": 3, "is_polar": false, "nearest_neighbours_Å": {"Co–F": 1.84, "Bi–F": 2.2}, "neighbours": {"Bi": "6 F at 2.20 to 2.37 Å [BiF₆ octahedron, angles 85 to 101°]", "Co1 and Co2": "6 F at 1.84 to 1.98 Å [CoF₆ octahedron]", "F1, F2, F3, F4, F5 and F6": "1 Co at 1.84 to 1.98 Å and 1 Bi at 2.20 to 2.37 Å (Co–F–Bi 132 to 144°)"}, "shortest_distances_of_other_pairs_Å": {"Bi–Co": 3.84}, "lowest_mixture_of_other_formulas": [{"formula": "BiF3", "space_group": "Pnma", "share_of_atoms": 0.5, "formation_energy_eV_per_atom": -2.628, "structure_is_from": "the Materials Project"}, {"formula": "CoF3", "space_group": "C2/c", "share_of_atoms": 0.5, "formation_energy_eV_per_atom": -2.131}], "energy_above_that_mixture_meV_per_atom": 46}, "notes_on_the_results": {"notes": ["A learned potential took the first steps in at least one of the crystal's relaxations, and DFT finished the one that gave this structure. The crystal may be unstable against a distortion of lower symmetry.", "The starting structure has space group R-3 with 8 atoms in the primitive cell.", "Through its 6 F, Bi shares corners with 6 Co. Through its 6 F, each Co shares corners with 6 Bi.", "Its opposed Co moments are equal, as in an antiferromagnet, and it counts as ferrimagnetic only because no symmetry relates their sites.", "Against the structure on which the magnetic orders were first compared, the change to the lowest one's structure strains the crystal by up to 1.6% and shifts atoms by up to 0.25 Å.", "Occupations of the d shells' natural orbitals, out of 1 for each spin, with U = 2.3 eV on Co: Co2, majority 1.00 × 3, 0.99 × 2 and minority 1.00, 0.31, 0.18, 0.12 × 2; Co1, majority 1.00 × 3, 0.99 × 2 and minority 1.00, 0.31, 0.18, 0.12, 0.11.", "The electrons with a U may settle in several states, and this is the lowest that a search found in this cell. The orbitals with a U have less symmetry than the starting structure, and the atoms were free to follow.", "The band gap runs from the top of the valence bands at the zone-boundary point k = (0, 0.5, 0.5) in the spin of the positive moments to the bottom of the conduction bands at the zone-boundary point k = (0, 0.5, 0.5) in the other. The least direct gap within one spin lies at the zone-boundary point k = (0, 0.5, 0.5). Here k is in the reciprocal axes of the conventional cell.", "The search for the ground state also went on from the structure and moments of another calculation of this crystal, which had ended lower than its usual starts, and whose times aren't counted here. That calculation began from its own structure, in space group R-3, which may have been a measured one.", "An antiferromagnet with a longer period may be lower."]}, "run_times": {"relaxation_and_ground_state": ["r²SCAN+U single point, 2 runs (8 atoms, 98 k-points, spin-polarised): 8 to 12 s each on 4 vCPUs.", "r²SCAN+U search for the lowest filling of the orbitals, 3 runs (spin-polarised, light settings): from 12 s (16 atoms, 12 k-points) to 2.5 min (8 atoms, 25 k-points) on 4 vCPUs (AMD EPYC), summing to 3.8 min.", "r²SCAN+U search for the lowest filling of the orbitals (16 atoms, 12 k-points, spin-polarised, light settings): 10 s on 16 vCPUs (Intel Xeon).", "r²SCAN+U single point, 22 runs: from 5 s (8 atoms, 128 k-points, light settings) to 32 s (8 atoms, 400 k-points, spin-polarised, light settings) on 4 vCPUs, summing to 6.0 min.", "r²SCAN+U single point, 12 runs (16 atoms, spin-polarised): from 6 s (24 k-points, light settings) to 67 s (168 k-points) on 16 vCPUs, summing to 4.3 min.", "r²SCAN+U relaxation, 3 runs (8 atoms): from 10 s (98 k-points, spin-polarised, 7 steps) to 39 s (81 k-points, spin-polarised, 11 steps) on 4 vCPUs, summing to 70 s.", "r²SCAN+U relaxation, 6 runs: from 8 s (8 atoms, 7×7×7 k-mesh, 7 steps) to 66 s (16 atoms, 60 k-points, spin-polarised, 7 steps) on 16 vCPUs, summing to 2.4 min.", "r²SCAN+U single point with band energies, 4 runs (16 atoms, spin-polarised): from 28 s (32 k-points, bands at 16 k-points) to 68 s (168 k-points, bands at 75 k-points) on 16 vCPUs (Intel Xeon), summing to 3.2 min.", "r²SCAN+U+SOC single point with band energies (16 atoms, 32 k-points, bands at 16 k-points): 81 s on 16 vCPUs (Intel Xeon).", "Together these used 3.8 vCPU-hours."]}}